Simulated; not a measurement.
{"formula": "Ba4PdTaO8", "space_group": "Cmmm", "property": "electric field gradients and quadrupole couplings", "method": {"name": "r²SCAN", "program": "dft", "known_error": "In our tests on 74 crystals, none a known magnet or with a U, 83 quadrupole couplings lay typically 10% from the measured ones, but small ones can be far off, and in four salts with nearly degenerate d orbitals Fe's Mössbauer splittings were mostly 1.6 to 3 times too large."}, "notes": ["The gradients are for atoms at rest. Vzz is the tensor's principal value of largest size. A coupling is the size of eQVzz/h, for the isotope's tabulated quadrupole moment Q (Stone, IAEA, INDC(NDS)-0833, 2021). A site's number counts its element's sites in the structure's order.", "Spin–orbit coupling is left out, which can move the gradients at and beside Ta. In our tests it moved some heavy elements' by next to nothing, and Bi's in Bi₂Se₃ by over half.", "The gradients are those of the magnetic state, whose order, uneven filling of the orbitals or slight distortion can give a site a gradient or an asymmetry that the structure's symmetry forbids. Where it makes a site's atoms differ, the largest is given. An NQR line leaves out the hyperfine field of that order, which would split it.", "The remaining notes are on the crystal's structure and ground state.", "r²SCAN can choose the wrong magnetic order, or give one to a crystal that really has none."], "caution": "The crystal's structure or ground state is in some doubt; see the notes after the results.", "values": {"sites": {"Ba1": {"Vzz_1e21_V_per_m2": -3.14, "asymmetry": 0.42, "isotope": "137Ba", "quadrupole_coupling_size_MHz": 17.9, "highest_NQR_line_MHz": 9.2}, "Ba2": {"Vzz_1e21_V_per_m2": -4.4, "asymmetry": 0.4, "isotope": "137Ba", "quadrupole_coupling_size_MHz": 25.1, "highest_NQR_line_MHz": 12.9}, "Pd": {"Vzz_1e21_V_per_m2": null}, "Ta": {"Vzz_1e21_V_per_m2": -3.45, "asymmetry": 0.22, "isotope": "181Ta", "quadrupole_coupling_size_MHz": 265, "highest_NQR_line_MHz": 56.5}, "O1": {"Vzz_1e21_V_per_m2": 11.2, "asymmetry": 0.01, "Vzz_axis": "along b (towards a neighbouring Pd)", "isotope": "17O", "quadrupole_coupling_size_MHz": 6.93, "highest_NQR_line_MHz": 2.08}, "O2": {"Vzz_1e21_V_per_m2": -0.4, "asymmetry": 0.28, "Vzz_axis": "along b (towards a neighbouring Ta)", "isotope": "17O", "quadrupole_coupling_size_MHz": 0.247, "highest_NQR_line_MHz": 0.073}, "O3": {"Vzz_1e21_V_per_m2": 5.83, "asymmetry": 0.07, "Vzz_axis": "along its bonds to Pd and Ta", "isotope": "17O", "quadrupole_coupling_size_MHz": 3.61, "highest_NQR_line_MHz": 1.08}}}, "structure": {"cell": {"a": 5.856, "b": 13.178, "c": 5.847}, "sites": [["Ba", "4i", 0, 0.3546, 0], ["Ba", "4j", 0, 0.1434, 0.5], ["Pd", "2a", 0, 0, 0], ["Ta", "2c", 0.5, 0, 0.5], ["O", "4i", 0, 0.1561, 0], ["O", "4j", 0, 0.3468, 0.5], ["O", "8o", 0.2615, 0, 0.2614]], "relaxed_in": "r²SCAN", "starting_structure": "a calculated one, made by putting other elements into a structure from the Materials Project or the Crystallography Open Database and relaxing it with the learned potential PET-OMat"}, "ground_state": {"method": "r²SCAN", "program": "dft", "energy_above_hull_meV_per_atom": 11, "magnetic_order": "antiferromagnetic"}, "notes_on_the_results": {"notes": ["In 10²¹ V/m², Vzz comes out as +7.42 (asymmetry 0.01) at Pd. That isn't given as a value, since it's what is left of large parts that cancel, on which our codes have disagreed.", "By Löwdin's projections, O1's p orbital along the axis of Vzz holds 1.46 electrons, and the two across it 1.74 each on average; O2's p orbital along the axis of Vzz holds 1.66 electrons, and the two across it 1.67 each on average; O3's p orbital along the axis of Vzz holds 1.57 electrons, and the two across it 1.69 each on average. These counts move charge from anions to cations, so they compare only between sites with like neighbours, and to about 0.03 electron. In our tests such counts followed large changes of a gradient, but not always those of about 10%.", "The remaining notes are on the crystal's structure and ground state.", "Without a U, the gap in r²SCAN of a compound with moments on an open d shell can be several times too narrow."]}, "run_times": {"this_property": ["r²SCAN single point with electric field gradients (28 atoms, 96 k-points, spin-polarised): 62 s on 16 vCPUs (AMD EPYC).", "r²SCAN single point (28 atoms, 96 k-points, spin-polarised): 72 s on 16 vCPUs (AMD EPYC).", "Together these used 36 vCPU-minutes."]}}